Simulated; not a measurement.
{"formula": "Fe3Al2Si3O12", "space_group": "Ia-3d", "property": "the elastic constants, and the bulk, shear and Young's moduli", "method": {"name": "small strains, starting from the crystal as relaxed in vdW-DF-cx", "program": "VASP 6.6.1", "run_in": "vdW-DF-cx", "as_run": ["VASP strained the relaxed crystal, in vdW-DF-cx."], "in_general": "The cell is strained slightly along each independent direction, its atoms are relaxed, and the elastic constants are read from the stresses, in the ground state's own method and magnetic order. The moduli are Hill's means for a dense polycrystal at 0 K. They say how a perfect crystal gives at first, and nothing of when it yields or breaks. Our DFT code, VASP or ABINIT gives the forces and stresses, and our own scripts fit the constants to them. Outside our DFT code they also relax the atoms, and they correct VASP's stress for its cutoff.", "caveats": ["The ground state's runs didn't search the filling of the open d or f shell, so a state of lower energy, perhaps with a gap, may have been missed."]}, "notes": ["VASP strained the relaxed crystal, in vdW-DF-cx."], "structure": {"cell": {"a": 11.517}, "sites": [["Fe", "24c", 0.125, 0, 0.25], ["Al", "16a", 0, 0, 0], ["Si", "24d", 0.375, 0, 0.25], ["O", "96h", 0.0339, 0.0515, 0.6525]], "relaxed_in": "vdW-DF-cx", "starting_structure": "a measured one from the Crystallography Open Database"}, "values": {"bulk_modulus_in_GPa": null, "shear_modulus_in_GPa": null, "Young's_modulus_in_GPa": null}, "notes_on_the_results": {"notes": ["Stiffness: no result. A strained cell's calculation didn't finish."]}, "run_times": {"this_calculation": ["The learned potential PET-OMat, finite-difference Hessian to precondition DFT's relaxation (80 atoms): 21 s on 4 vCPUs (Intel Xeon).", "VASP, vdW-DF-cx relaxation in a fixed cell for the elastic constants, unfinished (80 atoms, 6×6×6 k-mesh, spin-polarised): 5.0 h on 32 vCPUs (AMD EPYC).", "Together these used 160 vCPU-hours."]}}